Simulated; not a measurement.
{"formula": "NaCeP2Se6", "space_group": "P2_1/c", "property": "the band gap in LAK, TASK, mTASK or HLE17, semilocal stand-ins for a hybrid", "method": {"name": "a meta-GGA made for gaps, starting from the crystal as relaxed in r²SCAN+rVV10", "program": "VASP 6.6.1", "settings": {"functional": "TASK"}, "run_in": "TASK", "in_general": "Each meta-GGA is self-consistent on the ground state's structure and magnetic order, without spin–orbit coupling. Against measured gaps, our mean signed errors for s–p semiconductors and for insulators over 4.5 eV were: TASK +0.1 and −0.5 eV, mTASK +0.4 and +0.5, LAK −0.2 and −2.4, HLE17 −0.3 and −1.7, and r²SCAN −0.6 and −2.5. All were low for oxides with empty d shells, and TASK averaged −0.7 in oxides and fluorides. VASP gives the levels, and our own scripts find the band edges. Any check in GPAW calls Libxc through a wrapper of our own for LAK and HLE17, and makes some of its PAW files afresh.", "caveats": ["In an insulator, potentials of this kind put the f levels of Ce too near the Fermi level. So a real gap that involves them usually comes out too small, and is often missing where the shell holds electrons."]}, "notes": ["In an insulator, potentials of this kind put the f levels of Ce too near the Fermi level. So a real gap that involves them usually comes out too small, and is often missing where the shell holds electrons."], "caution": "Some of these results are doubtful; see the notes after them.", "structure": {"cell": {"a": 12.112, "b": 7.681, "c": 11.686, "beta": 111.77}, "sites": [["Na", "4e", 0.1426, 0.1097, 0.3767], ["Ce", "4e", 0.3422, 0.6075, 0.5877], ["P", "4e", 0.1918, 0.6125, 0.2465], ["P", "4e", 0.3187, 0.0996, 0.7479], ["Se", "4e", 0.0833, 0.5015, 0.3392], ["Se", "4e", 0.1123, 0.7, 0.0557], ["Se", "4e", 0.2042, 0.2065, 0.1257], ["Se", "4e", 0.3079, 0.6785, 0.8525], ["Se", "4e", 0.4054, 0.1957, 0.9374], ["Se", "4e", 0.4488, 0.5261, 0.183]], "relaxed_in": "r²SCAN+rVV10", "starting_structure": "a measured one from the Crystallography Open Database"}, "values": {"band_gap_in_TASK_in_eV": 0.76, "excess_of_the_least_direct_gap_over_the_band_gap_in_TASK_in_eV": 0}, "notes_on_the_results": {"notes": ["Band gap in TASK, by VASP, on the structure and in the magnetic order that r²SCAN+rVV10 gave: 0.76 eV, direct, at Γ. Both edges belong to the majority spin. Its open shell may be in other orbitals than the ground state's, as it began from a run in r²SCAN that had a gap of 0.38 eV on its own mesh.", "Band gap in r²SCAN+rVV10 itself, by our DFT code in the ground state: 0.98 eV, direct, at the zone-boundary point k = (0.5, 0, 0). Here k is in the reciprocal axes of the conventional cell.", "Moments within atomic spheres in TASK: Ce 1.01 μB (r²SCAN+rVV10 has 1.00)."], "on_the_method": {"caveats": ["Band gap in TASK, by VASP, on the structure and in the magnetic order that r²SCAN+rVV10 gave: 0.76 eV, direct, at Γ. Both edges belong to the majority spin. Its open shell may be in other orbitals than the ground state's, as it began from a run in r²SCAN that had a gap of 0.38 eV on its own mesh."]}}, "run_times": {"this_calculation": ["VASP, TASK ground state and band-edge search, including its r²SCAN start (40 atoms, 24 k-points, spin-polarised): 3.4 h on 60 vCPUs (Intel Xeon)."]}}